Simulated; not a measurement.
{"formula": "BaNd2O4", "space_group": "Pnma", "property": "effective masses", "method": {"name": "r²SCAN without spin–orbit coupling or phonons, as the bare bands' conductivity masses, averaged over each edge's carriers at 300 K", "program": "Our DFT code and BoltzTraP2 26.3.1"}, "notes": ["A carrier's mass is the harmonic mean over directions.", "The distance to the next band is the least at one k-point, among the states within 0.1 eV of the edge.", "Real 4f levels, which are left out, can lie within the gap, and then take the place of a band edge.", "The remaining notes are on the crystal's structure and ground state.", "Nd is calculated as trivalent, with its 4f electrons held in the core, so their moment and levels are left out. Its PAW file is pslibrary's, regenerated with an added f projector that was set by agreement with VASP.", "The gap in r²SCAN is usually too narrow, but the 4f levels that are left out, above all Pr's and Tb's, can really lie inside a wide gap, and make the real one narrower still."], "caution": "Some of these results are doubtful; see the notes after them.", "values": {"electron_mass_mₑ": 0.73, "electron_masses_by_direction_mₑ": {"along b": 0.5, "along c": 0.82, "along a": 1.1}, "electron_density_of_states_mass_mₑ": 0.76, "effective_density_of_conduction_states_at_300_K_per_cm3": 1.7e+19, "conduction_bottom_at": "Γ", "distance_to_the_next_conduction_band_eV": 0.34, "hole_mass_mₑ": 5.0, "hole_masses_by_direction_mₑ": {"along a": 3.5, "along b": 5.1, "along c": 8.6}, "hole_density_of_states_mass_mₑ": 5.1, "effective_density_of_valence_states_at_300_K_per_cm3": 2.9e+20, "valence_top_at": "Γ", "distance_to_the_next_valence_band_eV": 0.0}, "structure": {"cell": {"a": 10.631, "b": 3.617, "c": 12.523}, "sites": [["Ba", "4c", 0.2495, 0.25, 0.1473], ["Nd", "4c", 0.075, 0.25, 0.8874], ["Nd", "4c", 0.0811, 0.25, 0.389], ["O", "4c", 0.0705, 0.25, 0.5771], ["O", "4c", 0.2873, 0.25, 0.8284], ["O", "4c", 0.376, 0.25, 0.5179], ["O", "4c", 0.4869, 0.25, 0.2828]], "relaxed_in": "r²SCAN", "starting_structure": "a calculated one from the Materials Project"}, "ground_state": {"method": "r²SCAN", "program": "our DFT code", "energy_above_hull_meV_per_atom": 0, "magnetic_order_without_4f_moments": "none"}, "notes_on_the_results": {"notes": ["The remaining notes are on the crystal's structure and ground state.", "Learned potentials relaxed some other structures of this formula and put them higher, and DFT didn't calculate them, so one may still be lower."], "on_the_method": {"known_error": "We have no test on bands as narrow as its holes', whose masses depend strongly on the functional, and whose real carriers often hop as small polarons."}}, "run_times": {"this_property": ["Our DFT code, r²SCAN single point with band energies, 6 runs (28 atoms, 24 k-points): from 13 s (bands at 30 k-points) to 82 s (bands at 320 k-points) on 16 vCPUs (AMD EPYC), summing to 4.6 min.", "BoltzTraP2, band interpolation and Boltzmann transport (28 atoms, 14 bands, 484 irreducible k-points): 15 s on 4 vCPUs (AMD EPYC).", "Together these used 75 vCPU-minutes."]}}